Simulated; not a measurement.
{"material": "Ni on CdTe(110)", "family": "semiconductors under one contact", "design": {"semiconductor": "CdTe", "face": "(110)", "contact": "Ni"}, "name": "Ni on CdTe(110)", "semiconductor": "CdTe", "semiconductor_face": "(110)", "contact": "Ni", "contact_structure": "fcc", "contact_space_group": "Fm-3m", "spin": "collinear, started from parallel moments", "terminating_element": null, "segregated_element": null, "method": "Periodic cells of alternating semiconductor and contact, each with two interfaces and its own orientation of the contact, which takes the strain. The learned potential PET-MAD chose each cell's endings and arrangement. Our DFT code then relaxed all but the semiconductor's middle in r²SCAN (PAW, 480 eV). A barrier joins r²SCAN's Fermi level to the bulk's HSE06 band edges through the electrostatic potential in that middle, with spin–orbit coupling in the valence edge. It and the interface energy are means of the cell's two interfaces. The interface energy is against the bulk semiconductor and the strained contact, whose strain energy is r²SCAN's, at the chemical potentials given, which are in the middle of any range that is left free, and against the pure element for any added atoms. What any stress in that crystal adds to their difference is taken out. The comparison with measurements doesn't test that strain energy. The interface energy with no reservoir has each cell at the potentials that favour it least, of those that the two crystals allow. A relaxation has settled once its forces are under 0.12 eV/Å and the next step promises under 0.03 eV, or once they are under 0.35 eV/Å and two steps have gained under 0.03 eV.", "check_against_measurements": {"summary": "The calculated electron barriers were compared with 84 published values, for cleanly laid metals and a few silicides on 16 semiconductors, and their difference between two semiconductors under one contact was 0.42 eV off (root mean square), or 0.38 eV without two partly finished cases. Diamond, SiC, GaN and ZnO were then set aside, as their barriers had been 0.6 to 1.2 eV off in separate checks of changing the contact, and on the other eleven it was 0.30 eV off, against 0.58 eV for predicting none, with barriers that were 0.16 eV too low on average, and nearly 0.4 eV on ZnS, ZnTe and CdTe. The difference between two contacts on one III–V crystal was worse than predicting none, and so was that between two nitrides or other such compounds on Si or Ge. On Ge, counting a later comparison, six of the seven contacts that were calculated under 0.35 eV measure 0.49 to 0.60. The ordered alloys, InAs, GaSb, AlSb, AlP, BP, BAs, BeTe, CdSe, the polar faces of CdS, compound contacts on any of these but Si and Ge, hole barriers, interface energies and the effect of changing the face are unchecked.", "properties": {"electron barrier": {"bar": "missed, with an error in a change of 0.42 eV, against a bar of 0.40 and 1.50 for predicting no change, once two partly finished cases are counted", "least_change_taken_as_resolved": "0.45 eV"}}, "failed": {"a barrier's change between two contacts on one III–V crystal": "an error in a change of 0.22 eV, against a bar of 0.40 and 0.17 for predicting no change", "a barrier's change between two nitrides or other such compounds on Si or Ge": "an error in a change of 0.36 eV, against a bar of 0.40 and 0.26 for predicting no change"}}, "notes": ["every interface is clean and at 0 K; the search lets the outer 3 to 4 Å of each crystal mix, which for a reactive metal can take up most or all of the contact, as that may be only 11 Å thick", "the search is short and can miss the lowest arrangement, and the barriers have no image lowering or band bending", "the k-mesh is shifted to leave out the zone's centre, so states at a band's very edge aren't sampled; a negative barrier means that the Fermi level lies in the band, and its size is rough", "VASP supplied the band edges' small steps from the k-mesh to the true extrema, and the spin–orbit shift"], "caution": "Some of these results are doubtful; see the notes after them.", "electron_barrier_eV": 0.06, "hole_barrier_eV": 1.18, "hse06_band_gap_eV": 1.24, "interface_energy_J_per_m2": 1.33, "interface_energy_with_no_reservoir_J_per_m2": 1.49, "values_are": "means over the cells", "cells_without_a_result": 0, "barrier_standard_error_eV": 0.14, "barrier_standard_error_is": "from the difference between a cell's two interfaces", "chemical_potentials_against_the_elements_eV": {"Cd": -0.57, "Te": -0.57, "Ni": 0.0}, "cells": [{"contact_face": "(110)", "contact_strains_percent": [-1.5, -1.5], "area_angstrom2": 91.3, "formula": "Cd33Ni107Te36", "electron_barrier_eV": 0.05, "hole_barrier_eV": 1.2, "interface_energy_J_per_m2": 1.33, "rough_electron_barriers_at_the_semiconductors_upper_and_lower_faces_from_the_field_in_its_middle_eV": [-0.21, 0.3], "k_mesh": [4, 2, 1], "largest_force_eV_per_angstrom": 0.057, "relaxation_settled": true, "thickest_mixed_layer_angstrom": 0.0, "contact_atoms": 107, "contact_atoms_over_3.6_angstrom_from_the_semiconductors": 63, "structure_from_the_learned_potential": {"lattice_angstrom": [[4.639, 6.561, 0.0], [-9.278, 6.561, 0.0], [1.236, 1.148, 37.748]], "species": ["Ni", "Ni", "Ni", "Ni", "Ni", "Ni", "Ni", "Ni", "Ni", "Ni", "Ni", "Ni", "Ni", "Ni", "Ni", "Ni", "Ni", "Ni", "Ni", "Ni", "Ni", "Ni", "Ni", "Ni", "Ni", "Ni", "Ni", "Ni", "Ni", "Ni", "Te", "Cd", "Cd", "Te", "Te", "Cd", "Te", "Te", "Te", "Te", "Cd", "Cd", "Cd", "Te", "Te", "Te", "Cd", "Cd", "Cd", "Te", "Te", "Te", "Cd", "Cd", "Cd", "Te", "Te", "Te", "Cd", "Cd", "Cd", "Te", "Te", "Te", "Cd", "Cd", "Cd", "Te", "Te", "Te", "Cd", "Cd", "Cd", "Te", "Te", "Te", "Cd", "Cd", "Cd", "Te", "Te", "Te", "Cd", "Cd", "Cd", "Cd", "Cd", "Cd", "Te", "Te", "Te", "Cd", "Cd", "Cd", "Te", "Te", "Te", "Te", "Te", "Ni", "Ni", "Ni", "Ni", "Ni", "Ni", "Ni", "Ni", "Ni", "Ni", "Ni", "Ni", "Ni", "Ni", "Ni", "Ni", "Ni", "Ni", "Ni", "Ni", "Ni", "Ni", "Ni", "Ni", "Ni", "Ni", "Ni", "Ni", "Ni", "Ni", "Ni", "Ni", "Ni", "Ni", "Ni", "Ni", "Ni", "Ni", "Ni", "Ni", "Ni", "Ni", "Ni", "Ni", "Ni", "Ni", "Ni", "Ni", "Ni", "Ni", "Ni", "Ni", "Ni", "Ni", "Ni", "Ni", "Ni", "Ni", "Ni", "Ni", "Ni", "Ni", "Ni", "Ni", "Ni", "Ni", "Ni", "Ni", "Ni", "Ni", "Ni", "Ni", "Ni", "Ni", "Ni", "Ni", "Ni"], "cartesian_positions_angstrom": [[-4.367, 10.104, -15.434], [1.972, 6.539, -15.432], [-5.209, 5.345, -15.421], [-1.405, 7.144, -15.419], [1.517, 4.141, -15.424], [-4.79, 7.738, -15.416], [-3.939, 12.497, -15.414], [-1.828, 4.742, -15.412], [-0.968, 9.51, -15.392], [1.091, 1.766, -15.387], [-2.221, 2.353, -15.375], [3.424, 5.04, -14.259], [0.04, 5.628, -14.232], [-3.677, 3.858, -14.201], [-2.463, 10.985, -14.186], [-3.296, 6.26, -14.178], [0.569, 8.018, -14.17], [-6.339, 9.21, -14.168], [-6.739, 6.84, -14.159], [-0.763, 0.856, -14.119], [-0.357, 3.244, -14.116], [-2.834, 8.646, -14.113], [-4.447, 10.115, -12.989], [-1.326, 7.202, -12.982], [-5.307, 5.356, -12.957], [1.956, 6.468, -12.957], [-0.812, 9.515, -12.951], [-3.921, 12.422, -12.953], [1.541, 4.159, -12.936], [-1.926, 4.79, -12.89], [-4.769, 7.733, -12.729], [-2.113, 2.261, -12.324], [1.082, 1.746, -12.322], [-0.027, 5.61, -11.566], [3.505, 5.046, -11.494], [-2.51, 10.658, -11.4], [-3.864, 4.401, -11.265], [-7.016, 8.057, -9.486], [-2.344, 8.456, -9.394], [-2.173, 1.777, -9.29], [-4.542, 6.613, -9.251], [-0.066, -0.031, -8.982], [0.049, 6.974, -8.948], [-4.629, 4.943, -6.957], [-4.713, 11.326, -6.855], [0.038, 4.954, -6.984], [-2.304, 9.844, -6.927], [-7.038, 9.668, -7.097], [-2.29, 3.337, -6.917], [-2.32, 8.201, -4.639], [-6.959, 8.201, -4.639], [-2.32, 1.64, -4.639], [-4.639, 6.561, -4.639], [-9.278, 6.561, -4.639], [0.0, 6.561, -4.639], [-4.639, 4.92, -2.32], [-4.639, 11.481, -2.32], [0.0, 4.92, -2.32], [-2.32, 9.841, -2.32], [-6.959, 9.841, -2.32], [-2.32, 3.28, -2.32], [-2.32, 8.201, 0.0], [-6.959, 8.201, 0.0], [-2.32, 1.64, 0.0], [-4.639, 6.561, 0.0], [-9.278, 6.561, 0.0], [0.0, 6.561, 0.0], [-4.639, 4.92, 2.32], [-4.639, 11.481, 2.32], [0.0, 4.92, 2.32], [-2.32, 9.841, 2.32], [-6.959, 9.841, 2.32], [-2.32, 3.28, 2.32], [-2.32, 8.201, 4.639], [-6.959, 8.201, 4.639], [-2.32, 1.64, 4.639], [-4.639, 6.561, 4.639], [-9.278, 6.561, 4.639], [0.0, 6.561, 4.639], [-4.617, 4.879, 6.95], [-4.656, 11.386, 6.878], [-0.006, 5.004, 7.063], [-2.29, 9.84, 6.898], [-7.041, 9.85, 6.935], [-2.262, 3.287, 6.941], [0.008, 0.269, 8.747], [-4.604, 6.604, 9.123], [-0.077, 6.68, 9.383], [-2.397, 8.341, 9.28], [-6.926, 8.224, 9.302], [-2.29, 1.707, 9.35], [-3.568, 8.899, 11.914], [-1.179, 2.076, 12.028], [-7.059, 8.934, 12.075], [-0.657, 5.45, 12.122], [-4.164, 6.065, 12.15], [-3.014, 11.71, 12.184], [2.812, 5.416, 12.202], [-0.081, 8.78, 12.3], [-1.997, 7.341, 13.483], [1.19, 6.824, 13.51], [-4.989, 10.389, 13.547], [0.949, 4.339, 13.594], [-2.527, 4.947, 13.64], [-4.616, 12.858, 13.632], [-5.331, 7.938, 13.675], [-1.758, 9.838, 13.679], [-5.881, 5.607, 13.774], [-2.916, 2.645, 13.822], [0.477, 2.03, 13.872], [-6.837, 9.462, 14.874], [-3.536, 8.874, 14.905], [-1.47, 1.132, 14.915], [2.777, 5.318, 14.907], [-1.012, 3.518, 14.927], [-0.23, 8.286, 14.932], [-0.601, 5.872, 14.93], [-7.326, 7.112, 14.944], [-3.919, 6.48, 14.957], [-4.409, 4.108, 14.972], [-3.158, 11.297, 14.971], [0.905, 4.391, 16.124], [1.286, 6.794, 16.122], [-5.02, 10.372, 16.138], [-2.07, 7.384, 16.144], [-2.489, 4.985, 16.163], [-5.418, 7.976, 16.158], [-4.616, 12.782, 16.153], [-1.676, 9.783, 16.177], [-5.866, 5.603, 16.199], [-2.926, 2.614, 16.208], [0.467, 2.027, 16.21], [-7.338, 7.088, 17.407], [-6.906, 9.472, 17.385], [-1.01, 3.513, 17.405], [2.776, 5.302, 17.368], [-0.591, 5.89, 17.378], [-3.958, 6.486, 17.408], [-1.452, 1.126, 17.396], [-0.186, 8.282, 17.393], [-3.549, 8.878, 17.397], [-4.396, 4.106, 17.422], [-3.139, 11.271, 17.404], [0.462, 2.018, 18.647], [0.886, 4.401, 18.619], [-2.486, 4.998, 18.643], [1.297, 6.791, 18.612], [-2.07, 7.386, 18.631], [-5.443, 7.981, 18.638], [-2.917, 2.617, 18.652], [-1.656, 9.772, 18.646], [-5.031, 10.368, 18.629], [-5.867, 5.595, 18.652], [-4.61, 12.755, 18.624], [-1.006, 3.508, 19.876], [-0.589, 5.894, 19.854], [-3.966, 6.492, 19.871], [-0.176, 8.283, 19.868], [-3.552, 8.877, 19.875], [-6.928, 9.472, 19.872], [-4.387, 4.106, 19.886], [-3.132, 11.258, 19.864], [2.768, 5.298, 19.848], [-7.346, 7.084, 19.867], [-1.44, 1.124, 19.855], [-2.479, 4.997, 21.11], [-2.067, 7.384, 21.099], [-5.456, 7.985, 21.11], [-1.647, 9.771, 21.114], [-5.043, 10.366, 21.102], [0.876, 4.402, 21.11], [-5.867, 5.593, 21.107], [-4.613, 12.746, 21.078], [1.301, 6.793, 21.081], [0.46, 2.013, 21.12], [-2.902, 2.617, 21.111]]}, "structure_relaxed_in_r2scan": {"lattice_angstrom": [[4.639, 6.561, 0.0], [-9.278, 6.561, 0.0], [1.233, 1.151, 37.821]], "species": ["Ni", "Ni", "Ni", "Ni", "Ni", "Ni", "Ni", "Ni", "Ni", "Ni", "Ni", "Ni", "Ni", "Ni", "Ni", "Ni", "Ni", "Ni", "Ni", "Ni", "Ni", "Ni", "Ni", "Ni", "Ni", "Ni", "Ni", "Ni", "Ni", "Ni", "Te", "Cd", "Cd", "Te", "Te", "Cd", "Te", "Te", "Te", "Te", "Cd", "Cd", "Cd", "Te", "Te", "Te", "Cd", "Cd", "Cd", "Te", "Te", "Te", "Cd", "Cd", "Cd", "Te", "Te", "Te", "Cd", "Cd", "Cd", "Te", "Te", "Te", "Cd", "Cd", "Cd", "Te", "Te", "Te", "Cd", "Cd", "Cd", "Te", "Te", "Te", "Cd", "Cd", "Cd", "Te", "Te", "Te", "Cd", "Cd", "Cd", "Cd", "Cd", "Cd", "Te", "Te", "Te", "Cd", "Cd", "Cd", "Te", "Te", "Te", "Te", "Te", "Ni", "Ni", "Ni", "Ni", "Ni", "Ni", "Ni", "Ni", "Ni", "Ni", "Ni", "Ni", "Ni", "Ni", "Ni", "Ni", "Ni", "Ni", "Ni", "Ni", "Ni", "Ni", "Ni", "Ni", "Ni", "Ni", "Ni", "Ni", "Ni", "Ni", "Ni", "Ni", "Ni", "Ni", "Ni", "Ni", "Ni", "Ni", "Ni", "Ni", "Ni", "Ni", "Ni", "Ni", "Ni", "Ni", "Ni", "Ni", "Ni", "Ni", "Ni", "Ni", "Ni", "Ni", "Ni", "Ni", "Ni", "Ni", "Ni", "Ni", "Ni", "Ni", "Ni", "Ni", "Ni", "Ni", "Ni", "Ni", "Ni", "Ni", "Ni", "Ni", "Ni", "Ni", "Ni", "Ni", "Ni"], "cartesian_positions_angstrom": [[-4.364, 10.109, -15.471], [1.973, 6.542, -15.448], [-5.204, 5.343, -15.453], [-1.411, 7.14, -15.453], [1.525, 4.149, -15.449], [-4.784, 7.74, -15.468], [-3.927, 12.5, -15.442], [-1.827, 4.74, -15.436], [-0.964, 9.506, -15.432], [1.11, 1.769, -15.414], [-2.224, 2.354, -15.404], [3.434, 5.044, -14.28], [0.042, 5.641, -14.242], [-3.682, 3.843, -14.224], [-2.467, 10.994, -14.212], [-3.299, 6.24, -14.21], [0.559, 8.017, -14.181], [-6.316, 9.227, -14.2], [-6.716, 6.841, -14.172], [-0.762, 0.858, -14.149], [-0.341, 3.25, -14.143], [-2.847, 8.637, -14.166], [-4.41, 10.132, -13.01], [-1.367, 7.176, -13.003], [-5.259, 5.319, -12.99], [1.985, 6.466, -12.962], [-0.872, 9.505, -13.008], [-3.926, 12.439, -12.971], [1.557, 4.167, -12.954], [-1.939, 4.791, -12.897], [-4.762, 7.742, -12.697], [-2.102, 2.268, -12.311], [1.105, 1.75, -12.32], [-0.023, 5.607, -11.552], [3.568, 5.05, -11.44], [-2.492, 10.717, -11.373], [-3.894, 4.385, -11.191], [-7.028, 8.047, -9.445], [-2.35, 8.476, -9.371], [-2.158, 1.765, -9.251], [-4.54, 6.617, -9.296], [-0.054, -0.049, -8.962], [0.044, 6.99, -8.963], [-4.627, 4.963, -6.946], [-4.71, 11.319, -6.818], [0.037, 4.967, -6.969], [-2.29, 9.858, -6.932], [-7.042, 9.68, -7.11], [-2.297, 3.352, -6.93], [-2.32, 8.201, -4.639], [-6.959, 8.201, -4.639], [-2.32, 1.64, -4.639], [-4.639, 6.561, -4.639], [-9.278, 6.561, -4.639], [0.0, 6.561, -4.639], [-4.639, 4.92, -2.32], [-4.639, 11.481, -2.32], [0.0, 4.92, -2.32], [-2.32, 9.841, -2.32], [-6.959, 9.841, -2.32], [-2.32, 3.28, -2.32], [-2.32, 8.201, 0.0], [-6.959, 8.201, 0.0], [-2.32, 1.64, 0.0], [-4.639, 6.561, 0.0], [-9.278, 6.561, 0.0], [0.0, 6.561, 0.0], [-4.639, 4.92, 2.32], [-4.639, 11.481, 2.32], [0.0, 4.92, 2.32], [-2.32, 9.841, 2.32], [-6.959, 9.841, 2.32], [-2.32, 3.28, 2.32], [-2.32, 8.201, 4.639], [-6.959, 8.201, 4.639], [-2.32, 1.64, 4.639], [-4.639, 6.561, 4.639], [-9.278, 6.561, 4.639], [0.0, 6.561, 4.639], [-4.616, 4.873, 6.93], [-4.667, 11.401, 6.882], [-0.001, 5.023, 7.06], [-2.303, 9.85, 6.908], [-7.052, 9.856, 6.949], [-2.242, 3.302, 6.941], [-0.012, 0.223, 8.838], [-4.62, 6.582, 9.138], [-0.078, 6.687, 9.432], [-2.414, 8.32, 9.229], [-6.948, 8.212, 9.268], [-2.291, 1.716, 9.301], [-3.558, 8.901, 11.887], [-1.195, 2.115, 11.988], [-7.032, 8.978, 12.036], [-0.674, 5.352, 12.062], [-4.16, 6.121, 12.12], [-3.008, 11.685, 12.136], [2.817, 5.461, 12.153], [-0.082, 8.763, 12.222], [-1.946, 7.328, 13.45], [1.164, 6.82, 13.494], [-5.004, 10.393, 13.526], [0.959, 4.356, 13.598], [-2.54, 4.948, 13.651], [-4.604, 12.854, 13.613], [-5.339, 7.942, 13.665], [-1.733, 9.83, 13.667], [-5.883, 5.609, 13.761], [-2.944, 2.631, 13.806], [0.486, 2.032, 13.822], [-6.844, 9.462, 14.864], [-3.531, 8.872, 14.888], [-1.466, 1.133, 14.894], [2.785, 5.322, 14.916], [-1.014, 3.512, 14.909], [-0.225, 8.287, 14.946], [-0.602, 5.87, 14.937], [-7.334, 7.111, 14.937], [-3.93, 6.485, 14.957], [-4.408, 4.107, 14.968], [-3.15, 11.293, 14.954], [0.908, 4.396, 16.131], [1.287, 6.792, 16.123], [-5.014, 10.37, 16.139], [-2.064, 7.378, 16.146], [-2.489, 4.986, 16.167], [-5.418, 7.978, 16.152], [-4.613, 12.777, 16.152], [-1.677, 9.786, 16.17], [-5.869, 5.604, 16.196], [-2.919, 2.618, 16.199], [0.464, 2.026, 16.188], [-7.342, 7.094, 17.414], [-6.913, 9.472, 17.39], [-1.006, 3.509, 17.411], [2.78, 5.302, 17.385], [-0.59, 5.892, 17.402], [-3.964, 6.488, 17.422], [-1.444, 1.127, 17.398], [-0.179, 8.286, 17.403], [-3.55, 8.878, 17.4], [-4.392, 4.107, 17.427], [-3.131, 11.274, 17.41], [0.461, 2.02, 18.665], [0.886, 4.407, 18.64], [-2.487, 5.002, 18.659], [1.305, 6.792, 18.635], [-2.069, 7.39, 18.646], [-5.447, 7.985, 18.649], [-2.909, 2.617, 18.663], [-1.652, 9.774, 18.653], [-5.028, 10.371, 18.639], [-5.866, 5.598, 18.669], [-4.607, 12.756, 18.643], [-1.004, 3.517, 19.895], [-0.588, 5.898, 19.884], [-3.971, 6.496, 19.893], [-0.167, 8.286, 19.882], [-3.552, 8.877, 19.884], [-6.926, 9.475, 19.888], [-4.381, 4.11, 19.9], [-3.129, 11.262, 19.881], [2.779, 5.299, 19.875], [-7.347, 7.092, 19.887], [-1.438, 1.128, 19.881], [-2.482, 5.003, 21.143], [-2.062, 7.39, 21.125], [-5.451, 7.987, 21.142], [-1.642, 9.777, 21.126], [-5.037, 10.37, 21.122], [0.882, 4.406, 21.143], [-5.871, 5.596, 21.142], [-4.607, 12.755, 21.121], [1.305, 6.794, 21.123], [0.464, 2.023, 21.155], [-2.903, 2.617, 21.138]]}}, {"contact_face": "(110)", "contact_strains_percent": [-1.5, -1.5], "area_angstrom2": 91.3, "formula": "Cd36Ni110Te39", "electron_barrier_eV": 0.27, "hole_barrier_eV": 0.97, "interface_energy_J_per_m2": 1.36, "rough_electron_barriers_at_the_semiconductors_upper_and_lower_faces_from_the_field_in_its_middle_eV": [-0.11, 0.66], "k_mesh": [4, 2, 1], "largest_force_eV_per_angstrom": 0.044, "relaxation_settled": true, "thickest_mixed_layer_angstrom": 0.0, "contact_atoms": 110, "contact_atoms_over_3.6_angstrom_from_the_semiconductors": 66, "structure_from_the_learned_potential": {"lattice_angstrom": [[4.639, 6.561, 0.0], [-9.278, 6.561, 0.0], [-3.385, 1.347, 40.388]], "species": ["Ni", "Ni", "Ni", "Ni", "Ni", "Ni", "Ni", "Ni", "Ni", "Ni", "Ni", "Ni", "Ni", "Ni", "Ni", "Ni", "Ni", "Ni", "Ni", "Ni", "Ni", "Ni", "Ni", "Ni", "Ni", "Ni", "Ni", "Ni", "Ni", "Ni", "Ni", "Ni", "Ni", "Te", "Te", "Te", "Cd", "Te", "Cd", "Cd", "Cd", "Te", "Te", "Te", "Cd", "Cd", "Te", "Te", "Cd", "Te", "Cd", "Cd", "Te", "Te", "Te", "Cd", "Cd", "Cd", "Te", "Te", "Te", "Cd", "Cd", "Cd", "Te", "Te", "Te", "Cd", "Cd", "Cd", "Te", "Te", "Te", "Cd", "Cd", "Cd", "Te", "Te", "Te", "Cd", "Cd", "Cd", "Te", "Te", "Te", "Cd", "Cd", "Cd", "Te", "Te", "Te", "Cd", "Cd", "Cd", "Cd", "Cd", "Te", "Cd", "Te", "Te", "Te", "Cd", "Cd", "Cd", "Te", "Te", "Te", "Te", "Ni", "Ni", "Ni", "Ni", "Ni", "Ni", "Ni", "Ni", "Ni", "Ni", "Ni", "Ni", "Ni", "Ni", "Ni", "Ni", "Ni", "Ni", "Ni", "Ni", "Ni", "Ni", "Ni", "Ni", "Ni", "Ni", "Ni", "Ni", "Ni", "Ni", "Ni", "Ni", "Ni", "Ni", "Ni", "Ni", "Ni", "Ni", "Ni", "Ni", "Ni", "Ni", "Ni", "Ni", "Ni", "Ni", "Ni", "Ni", "Ni", "Ni", "Ni", "Ni", "Ni", "Ni", "Ni", "Ni", "Ni", "Ni", "Ni", "Ni", "Ni", "Ni", "Ni", "Ni", "Ni", "Ni", "Ni", "Ni", "Ni", "Ni", "Ni", "Ni", "Ni", "Ni", "Ni", "Ni", "Ni"], "cartesian_positions_angstrom": [[0.971, 1.936, -18.159], [-0.737, 4.898, -18.147], [-4.518, 6.66, -18.147], [-2.827, 3.687, -18.126], [-6.605, 5.472, -18.099], [-6.216, 9.703, -18.105], [1.394, 6.088, -18.102], [3.528, 7.266, -18.101], [-0.273, 9.022, -18.077], [-4.08, 10.861, -18.071], [-2.405, 7.846, -18.073], [-6.434, 7.604, -16.928], [-0.907, 2.798, -16.929], [-4.318, 8.788, -16.905], [1.65, 8.11, -16.899], [-2.143, 9.909, -16.866], [-8.518, 6.373, -16.865], [1.162, 4.067, -16.871], [-0.528, 6.948, -16.839], [-4.708, 4.548, -16.836], [-2.649, 5.778, -16.843], [3.31, 5.213, -16.823], [-4.597, 6.689, -15.777], [0.982, 1.988, -15.762], [-0.776, 4.878, -15.725], [-2.763, 3.617, -15.713], [-6.603, 5.52, -15.635], [-6.27, 9.747, -15.612], [1.415, 6.088, -15.546], [-0.171, 8.912, -15.525], [3.571, 7.286, -15.517], [-4.036, 10.772, -15.516], [-2.479, 7.867, -15.458], [-1.877, 10.059, -14.24], [-4.733, 8.515, -14.191], [-8.078, 6.819, -14.142], [-3.232, 5.457, -14.036], [1.926, 8.409, -14.01], [0.868, 3.819, -14.019], [-0.635, 6.765, -13.911], [3.373, 5.209, -13.835], [-0.166, 5.056, -11.634], [-4.548, 5.165, -11.474], [-5.074, 11.111, -11.211], [-2.404, 10.369, -11.225], [-2.404, 3.365, -11.233], [-7.073, 8.317, -9.527], [-2.257, 8.296, -9.273], [-9.142, 6.498, -9.22], [2.358, 8.111, -9.174], [0.0, 6.571, -9.163], [-4.725, 6.887, -9.134], [-4.639, 4.992, -6.99], [-4.694, 11.42, -6.9], [0.01, 4.871, -6.929], [-2.311, 9.905, -6.91], [-6.981, 9.68, -7.081], [-2.356, 3.316, -6.93], [-2.32, 8.201, -4.639], [-6.959, 8.201, -4.639], [-2.32, 1.64, -4.639], [-4.639, 6.561, -4.639], [-9.278, 6.561, -4.639], [0.0, 6.561, -4.639], [-4.639, 4.92, -2.32], [-4.639, 11.481, -2.32], [0.0, 4.92, -2.32], [-2.32, 9.841, -2.32], [-6.959, 9.841, -2.32], [-2.32, 3.28, -2.32], [-2.32, 8.201, 0.0], [-6.959, 8.201, 0.0], [-2.32, 1.64, 0.0], [-4.639, 6.561, 0.0], [-9.278, 6.561, 0.0], [0.0, 6.561, 0.0], [-4.639, 4.92, 2.32], [-4.639, 11.481, 2.32], [0.0, 4.92, 2.32], [-2.32, 9.841, 2.32], [-6.959, 9.841, 2.32], [-2.32, 3.28, 2.32], [-2.32, 8.201, 4.639], [-6.959, 8.201, 4.639], [-2.32, 1.64, 4.639], [-4.639, 6.561, 4.639], [-9.278, 6.561, 4.639], [0.0, 6.561, 4.639], [-4.627, 5.013, 7.012], [-4.656, 11.364, 6.932], [0.009, 4.932, 6.986], [-2.218, 9.813, 6.971], [-7.008, 9.812, 6.936], [-2.347, 3.377, 6.842], [-0.276, 0.171, 8.917], [-4.472, 6.791, 9.2], [-7.06, 8.026, 9.171], [0.007, 6.493, 9.308], [-2.483, 1.86, 9.226], [-2.138, 8.373, 9.427], [0.028, 4.812, 11.878], [-2.461, 3.139, 11.887], [-7.813, 8.154, 11.913], [-0.404, 8.345, 12.043], [-3.781, 6.337, 12.165], [-6.642, 4.821, 12.162], [3.631, 6.639, 12.152], [-5.303, 9.565, 12.243], [-4.38, 4.174, 13.422], [-5.922, 7.054, 13.456], [-2.084, 5.24, 13.526], [1.584, 3.636, 13.542], [-0.512, 2.32, 13.554], [1.958, 7.714, 13.609], [-8.171, 6.034, 13.624], [-3.806, 8.298, 13.663], [-0.038, 6.457, 13.704], [-1.847, 9.536, 13.746], [-5.598, 11.388, 13.762], [-2.441, 3.24, 14.81], [0.105, 8.62, 14.821], [-7.87, 8.066, 14.833], [-5.788, 9.216, 14.849], [-1.956, 7.395, 14.858], [-0.284, 4.384, 14.885], [-4.049, 6.185, 14.87], [-6.23, 5.076, 14.882], [-3.698, 10.432, 14.919], [3.897, 6.887, 14.944], [1.803, 5.652, 14.956], [-4.316, 4.126, 16.053], [-5.987, 7.138, 16.058], [-2.182, 5.306, 16.074], [1.614, 3.553, 16.099], [-0.517, 2.375, 16.1], [1.989, 7.753, 16.112], [-3.877, 8.31, 16.106], [-8.114, 5.971, 16.115], [-0.095, 6.53, 16.127], [-1.785, 9.503, 16.13], [-5.574, 11.322, 16.168], [-2.416, 3.255, 17.323], [-4.099, 6.222, 17.311], [-6.209, 5.045, 17.32], [-7.892, 8.036, 17.325], [-0.294, 4.446, 17.347], [-1.994, 7.41, 17.337], [-5.778, 9.213, 17.329], [1.805, 5.647, 17.378], [0.109, 8.622, 17.338], [-3.677, 10.414, 17.358], [3.905, 6.85, 17.367], [-2.203, 5.339, 18.562], [-3.89, 8.318, 18.574], [-5.999, 7.129, 18.553], [1.601, 3.55, 18.583], [-0.095, 6.537, 18.593], [-1.781, 9.512, 18.582], [-5.573, 11.301, 18.611], [2.012, 7.735, 18.588], [-4.315, 4.147, 18.552], [-8.108, 5.939, 18.582], [-0.514, 2.365, 18.577], [-1.992, 7.429, 19.808], [-3.677, 10.401, 19.822], [-5.787, 9.21, 19.818], [1.807, 5.64, 19.833], [0.122, 8.62, 19.81], [-6.213, 5.042, 19.792], [3.916, 6.828, 19.824], [-2.414, 3.26, 19.788], [-4.107, 6.238, 19.784], [-7.896, 8.02, 19.796], [-0.305, 4.456, 19.811], [-1.772, 9.508, 21.043], [-8.109, 5.913, 21.055], [-5.572, 11.288, 21.078], [2.028, 7.726, 21.058], [-4.317, 4.15, 21.012], [-6.008, 7.126, 21.034], [-0.515, 2.369, 21.031], [-2.21, 5.359, 21.03], [-3.892, 8.319, 21.049], [1.592, 3.555, 21.055], [-0.088, 6.545, 21.063]]}, "structure_relaxed_in_r2scan": {"lattice_angstrom": [[4.639, 6.561, 0.0], [-9.278, 6.561, 0.0], [-3.385, 1.357, 40.464]], "species": ["Ni", "Ni", "Ni", "Ni", "Ni", "Ni", "Ni", "Ni", "Ni", "Ni", "Ni", "Ni", "Ni", "Ni", "Ni", "Ni", "Ni", "Ni", "Ni", "Ni", "Ni", "Ni", "Ni", "Ni", "Ni", "Ni", "Ni", "Ni", "Ni", "Ni", "Ni", "Ni", "Ni", "Te", "Te", "Te", "Cd", "Te", "Cd", "Cd", "Cd", "Te", "Te", "Te", "Cd", "Cd", "Te", "Te", "Cd", "Te", "Cd", "Cd", "Te", "Te", "Te", "Cd", "Cd", "Cd", "Te", "Te", "Te", "Cd", "Cd", "Cd", "Te", "Te", "Te", "Cd", "Cd", "Cd", "Te", "Te", "Te", "Cd", "Cd", "Cd", "Te", "Te", "Te", "Cd", "Cd", "Cd", "Te", "Te", "Te", "Cd", "Cd", "Cd", "Te", "Te", "Te", "Cd", "Cd", "Cd", "Cd", "Cd", "Te", "Cd", "Te", "Te", "Te", "Cd", "Cd", "Cd", "Te", "Te", "Te", "Te", "Ni", "Ni", "Ni", "Ni", "Ni", "Ni", "Ni", "Ni", "Ni", "Ni", "Ni", "Ni", "Ni", "Ni", "Ni", "Ni", "Ni", "Ni", "Ni", "Ni", "Ni", "Ni", "Ni", "Ni", "Ni", "Ni", "Ni", "Ni", "Ni", "Ni", "Ni", "Ni", "Ni", "Ni", "Ni", "Ni", "Ni", "Ni", "Ni", "Ni", "Ni", "Ni", "Ni", "Ni", "Ni", "Ni", "Ni", "Ni", "Ni", "Ni", "Ni", "Ni", "Ni", "Ni", "Ni", "Ni", "Ni", "Ni", "Ni", "Ni", "Ni", "Ni", "Ni", "Ni", "Ni", "Ni", "Ni", "Ni", "Ni", "Ni", "Ni", "Ni", "Ni", "Ni", "Ni", "Ni", "Ni"], "cartesian_positions_angstrom": [[0.978, 1.924, -18.185], [-0.731, 4.892, -18.173], [-4.51, 6.657, -18.173], [-2.825, 3.684, -18.152], [-6.599, 5.467, -18.122], [-6.214, 9.693, -18.136], [1.4, 6.084, -18.138], [3.53, 7.259, -18.138], [-0.277, 9.026, -18.115], [-4.077, 10.853, -18.107], [-2.401, 7.851, -18.104], [-6.424, 7.592, -16.935], [-0.908, 2.792, -16.952], [-4.326, 8.781, -16.931], [1.647, 8.118, -16.929], [-2.152, 9.909, -16.909], [-8.509, 6.373, -16.889], [1.16, 4.064, -16.885], [-0.518, 6.946, -16.857], [-4.699, 4.548, -16.847], [-2.637, 5.777, -16.855], [3.314, 5.204, -16.849], [-4.586, 6.679, -15.788], [0.973, 1.988, -15.782], [-0.768, 4.87, -15.732], [-2.759, 3.612, -15.72], [-6.597, 5.486, -15.653], [-6.279, 9.752, -15.632], [1.416, 6.087, -15.572], [-0.175, 8.929, -15.559], [3.564, 7.288, -15.557], [-4.029, 10.75, -15.526], [-2.483, 7.873, -15.473], [-1.878, 10.02, -14.208], [-4.746, 8.511, -14.179], [-8.08, 6.818, -14.147], [-3.264, 5.432, -14.009], [1.901, 8.383, -13.997], [0.874, 3.804, -14.004], [-0.654, 6.761, -13.909], [3.387, 5.212, -13.832], [-0.159, 5.049, -11.623], [-4.557, 5.161, -11.439], [-5.098, 11.132, -11.187], [-2.431, 10.401, -11.227], [-2.412, 3.379, -11.21], [-7.065, 8.317, -9.509], [-2.257, 8.308, -9.28], [-9.136, 6.506, -9.224], [2.36, 8.11, -9.156], [-0.007, 6.582, -9.158], [-4.716, 6.891, -9.126], [-4.641, 4.994, -6.98], [-4.692, 11.428, -6.895], [0.008, 4.876, -6.922], [-2.317, 9.902, -6.924], [-6.975, 9.692, -7.086], [-2.358, 3.32, -6.939], [-2.32, 8.201, -4.639], [-6.959, 8.201, -4.639], [-2.32, 1.64, -4.639], [-4.639, 6.561, -4.639], [-9.278, 6.561, -4.639], [0.0, 6.561, -4.639], [-4.639, 4.92, -2.32], [-4.639, 11.481, -2.32], [0.0, 4.92, -2.32], [-2.32, 9.841, -2.32], [-6.959, 9.841, -2.32], [-2.32, 3.28, -2.32], [-2.32, 8.201, 0.0], [-6.959, 8.201, 0.0], [-2.32, 1.64, 0.0], [-4.639, 6.561, 0.0], [-9.278, 6.561, 0.0], [0.0, 6.561, 0.0], [-4.639, 4.92, 2.32], [-4.639, 11.481, 2.32], [0.0, 4.92, 2.32], [-2.32, 9.841, 2.32], [-6.959, 9.841, 2.32], [-2.32, 3.28, 2.32], [-2.32, 8.201, 4.639], [-6.959, 8.201, 4.639], [-2.32, 1.64, 4.639], [-4.639, 6.561, 4.639], [-9.278, 6.561, 4.639], [0.0, 6.561, 4.639], [-4.639, 5.024, 7.001], [-4.66, 11.368, 6.932], [0.001, 4.926, 6.962], [-2.217, 9.815, 6.974], [-7.015, 9.821, 6.935], [-2.366, 3.39, 6.826], [-0.288, 0.178, 8.918], [-4.502, 6.798, 9.212], [-7.078, 8.029, 9.132], [-0.014, 6.492, 9.294], [-2.504, 1.86, 9.182], [-2.149, 8.368, 9.394], [0.017, 4.782, 11.847], [-2.48, 3.135, 11.846], [-7.81, 8.142, 11.898], [-0.421, 8.339, 12.006], [-3.772, 6.322, 12.118], [-6.642, 4.819, 12.111], [3.642, 6.657, 12.103], [-5.332, 9.553, 12.216], [-4.382, 4.183, 13.401], [-5.909, 7.032, 13.438], [-2.087, 5.24, 13.527], [1.594, 3.632, 13.561], [-0.511, 2.345, 13.548], [1.963, 7.726, 13.613], [-8.169, 6.028, 13.609], [-3.816, 8.295, 13.655], [-0.046, 6.457, 13.681], [-1.837, 9.536, 13.737], [-5.588, 11.391, 13.753], [-2.43, 3.245, 14.813], [0.109, 8.623, 14.811], [-7.875, 8.056, 14.825], [-5.78, 9.223, 14.862], [-1.953, 7.402, 14.838], [-0.274, 4.402, 14.889], [-4.052, 6.192, 14.877], [-6.23, 5.071, 14.882], [-3.685, 10.428, 14.905], [3.897, 6.889, 14.928], [1.806, 5.656, 14.94], [-4.31, 4.135, 16.063], [-5.984, 7.138, 16.064], [-2.184, 5.316, 16.081], [1.617, 3.555, 16.103], [-0.509, 2.374, 16.102], [1.994, 7.752, 16.117], [-3.871, 8.31, 16.103], [-8.112, 5.97, 16.106], [-0.088, 6.533, 16.125], [-1.78, 9.505, 16.128], [-5.57, 11.32, 16.161], [-2.41, 3.256, 17.336], [-4.094, 6.229, 17.332], [-6.207, 5.047, 17.329], [-7.884, 8.037, 17.333], [-0.297, 4.452, 17.36], [-1.986, 7.421, 17.348], [-5.776, 9.215, 17.351], [1.806, 5.648, 17.388], [0.116, 8.627, 17.348], [-3.674, 10.413, 17.362], [3.912, 6.843, 17.37], [-2.199, 5.345, 18.584], [-3.885, 8.321, 18.597], [-5.995, 7.131, 18.579], [1.602, 3.552, 18.602], [-0.09, 6.542, 18.615], [-1.778, 9.518, 18.6], [-5.573, 11.305, 18.626], [2.02, 7.735, 18.604], [-4.31, 4.15, 18.574], [-8.105, 5.94, 18.597], [-0.509, 2.366, 18.59], [-1.989, 7.43, 19.834], [-3.672, 10.409, 19.842], [-5.782, 9.214, 19.844], [1.812, 5.644, 19.853], [0.122, 8.625, 19.83], [-6.21, 5.047, 19.812], [3.919, 6.835, 19.845], [-2.411, 3.259, 19.809], [-4.102, 6.241, 19.814], [-7.892, 8.026, 19.816], [-0.3, 4.456, 19.837], [-1.772, 9.519, 21.077], [-8.102, 5.929, 21.087], [-5.566, 11.298, 21.1], [2.029, 7.728, 21.088], [-4.314, 4.153, 21.049], [-6.0, 7.132, 21.073], [-0.512, 2.369, 21.071], [-2.204, 5.354, 21.07], [-3.89, 8.323, 21.086], [1.599, 3.557, 21.089], [-0.085, 6.546, 21.097]]}}, {"contact_face": "(100)", "contact_strains_percent": [0.1, -5.7], "area_angstrom2": 91.3, "formula": "Cd30Ni128Te34", "electron_barrier_eV": -0.25, "hole_barrier_eV": 1.49, "interface_energy_J_per_m2": 1.31, "rough_electron_barriers_at_the_semiconductors_upper_and_lower_faces_from_the_field_in_its_middle_eV": [-0.2, -0.3], "depth_of_the_deepest_atom_whose_bonding_differs_from_the_bulks_angstrom": 5.1, "k_mesh": [4, 2, 1], "largest_force_eV_per_angstrom": 0.074, "relaxation_settled": true, "thickest_mixed_layer_angstrom": 0.0, "contact_atoms": 128, "contact_atoms_over_3.6_angstrom_from_the_semiconductors": 94, "structure_from_the_learned_potential": {"lattice_angstrom": [[0.0, 6.561, 0.0], [-13.917, 0.0, 0.0], [-4.407, -1.974, 38.365]], "species": ["Ni", "Ni", "Ni", "Ni", "Ni", "Ni", "Ni", "Ni", "Ni", "Ni", "Ni", "Ni", "Ni", "Ni", "Ni", "Ni", "Ni", "Ni", "Ni", "Ni", "Ni", "Ni", "Ni", "Ni", "Ni", "Ni", "Ni", "Ni", "Ni", "Ni", "Ni", "Ni", "Te", "Te", "Te", "Te", "Te", "Te", "Cd", "Cd", "Te", "Te", "Te", "Cd", "Cd", "Cd", "Te", "Te", "Te", "Cd", "Cd", "Cd", "Te", "Te", "Te", "Cd", "Cd", "Cd", "Te", "Te", "Te", "Cd", "Cd", "Cd", "Te", "Te", "Te", "Cd", "Cd", "Cd", "Te", "Te", "Te", "Cd", "Cd", "Cd", "Te", "Te", "Te", "Cd", "Cd", "Cd", "Te", "Cd", "Cd", "Cd", "Te", "Te", "Cd", "Cd", "Cd", "Cd", "Te", "Te", "Te", "Te", "Ni", "Ni", "Ni", "Ni", "Ni", "Ni", "Ni", "Ni", "Ni", "Ni", "Ni", "Ni", "Ni", "Ni", "Ni", "Ni", "Ni", "Ni", "Ni", "Ni", "Ni", "Ni", "Ni", "Ni", "Ni", "Ni", "Ni", "Ni", "Ni", "Ni", "Ni", "Ni", "Ni", "Ni", "Ni", "Ni", "Ni", "Ni", "Ni", "Ni", "Ni", "Ni", "Ni", "Ni", "Ni", "Ni", "Ni", "Ni", "Ni", "Ni", "Ni", "Ni", "Ni", "Ni", "Ni", "Ni", "Ni", "Ni", "Ni", "Ni", "Ni", "Ni", "Ni", "Ni", "Ni", "Ni", "Ni", "Ni", "Ni", "Ni", "Ni", "Ni", "Ni", "Ni", "Ni", "Ni", "Ni", "Ni", "Ni", "Ni", "Ni", "Ni", "Ni", "Ni", "Ni", "Ni", "Ni", "Ni", "Ni", "Ni", "Ni", "Ni", "Ni", "Ni", "Ni", "Ni"], "cartesian_positions_angstrom": [[-0.014, 2.446, -13.817], [-1.765, 0.797, -13.814], [-12.18, 0.797, -13.811], [-0.014, 5.718, -13.811], [-6.972, 5.717, -13.797], [-1.765, 4.08, -13.81], [-12.181, 4.08, -13.808], [-5.231, 0.808, -13.795], [-8.714, 0.808, -13.794], [-8.715, 4.069, -13.792], [-6.973, 2.443, -13.786], [-5.231, 4.068, -13.794], [-3.503, 5.716, -13.783], [-3.498, 2.436, -13.78], [-10.444, 5.716, -13.78], [-10.448, 2.437, -13.778], [-0.013, 0.813, -12.072], [-0.014, 4.079, -12.049], [-6.971, 0.822, -12.023], [-6.972, 4.066, -12.007], [-8.717, 5.717, -12.006], [-5.227, 5.716, -12.008], [-1.787, 5.717, -11.996], [-3.496, 0.753, -11.999], [-12.158, 5.716, -11.991], [-10.448, 0.754, -11.997], [-1.766, 2.436, -11.975], [-3.493, 4.102, -12.0], [-12.178, 2.437, -11.972], [-10.449, 4.102, -11.997], [-8.726, 2.437, -11.92], [-5.217, 2.438, -11.922], [-0.016, 5.76, -10.252], [-6.968, 5.75, -10.202], [-0.013, 2.451, -10.179], [-6.968, 2.461, -10.097], [-3.452, 2.399, -10.136], [-10.486, 2.4, -10.134], [-3.584, 5.69, -9.924], [-10.362, 5.693, -9.921], [0.012, 5.031, -6.934], [-9.302, 5.116, -7.164], [-4.605, 5.106, -7.158], [-11.564, 3.677, -6.456], [-6.956, 3.438, -6.899], [-2.33, 3.683, -6.451], [-11.598, 1.64, -4.639], [-6.959, 1.64, -4.639], [-2.32, 1.64, -4.639], [-9.278, 0.0, -4.639], [-4.639, 0.0, -4.639], [0.0, 0.0, -4.639], [-9.278, 4.92, -2.32], [-4.639, 4.92, -2.32], [0.0, 4.92, -2.32], [-6.959, 3.28, -2.32], [-2.32, 3.28, -2.32], [-11.598, 3.28, -2.32], [-6.959, 1.64, 0.0], [-2.32, 1.64, 0.0], [-11.598, 1.64, 0.0], [-4.639, 0.0, 0.0], [0.0, 0.0, 0.0], [-9.278, 0.0, 0.0], [-4.639, 4.92, 2.32], [0.0, 4.92, 2.32], [-9.278, 4.92, 2.32], [-2.32, 3.28, 2.32], [-11.598, 3.28, 2.32], [-6.959, 3.28, 2.32], [-2.32, 1.64, 4.639], [-11.598, 1.64, 4.639], [-6.959, 1.64, 4.639], [0.0, 0.0, 4.639], [-9.278, 0.0, 4.639], [-4.639, 0.0, 4.639], [-0.029, 4.924, 6.997], [-9.29, 4.9, 6.973], [-4.638, 4.927, 6.979], [-11.619, 3.307, 6.913], [-6.97, 3.323, 6.879], [-2.323, 3.299, 6.9], [-11.592, 1.509, 9.137], [-4.647, 6.525, 9.26], [-9.185, 6.482, 9.296], [-0.107, 6.545, 9.294], [-6.916, 1.692, 9.225], [-2.408, 1.795, 9.358], [-4.362, 2.153, 11.803], [-11.403, 2.147, 11.844], [-7.901, 2.164, 11.837], [-0.938, 2.154, 11.85], [-7.972, 5.383, 11.969], [-0.885, 5.37, 11.978], [-4.435, 5.36, 11.965], [-11.374, 5.361, 12.028], [-2.676, 5.393, 13.762], [-6.171, 5.391, 13.762], [-13.114, 5.388, 13.813], [-9.645, 5.391, 13.814], [-4.423, 0.509, 13.818], [-7.903, 0.507, 13.832], [-0.937, 0.501, 13.844], [-11.381, 0.508, 13.855], [-4.42, 3.707, 13.857], [-9.641, 2.108, 13.864], [-7.907, 3.718, 13.864], [-13.125, 2.109, 13.876], [-6.154, 2.11, 13.86], [-0.939, 3.717, 13.88], [-11.379, 3.705, 13.879], [-2.678, 2.105, 13.896], [-4.424, 5.395, 15.602], [-6.162, 0.46, 15.612], [-7.899, 5.395, 15.614], [-0.944, 5.395, 15.623], [-2.685, 0.453, 15.621], [-6.162, 3.758, 15.617], [-11.38, 5.392, 15.627], [-7.896, 2.103, 15.624], [-2.685, 3.764, 15.626], [-0.946, 2.101, 15.64], [-11.381, 2.103, 15.639], [-9.639, 0.469, 15.635], [-13.121, 0.465, 15.639], [-4.423, 2.101, 15.63], [-9.638, 3.748, 15.641], [-13.122, 3.75, 15.645], [-7.899, 0.464, 17.416], [-6.161, 5.39, 17.407], [-11.38, 0.462, 17.425], [-9.638, 5.389, 17.416], [-7.898, 3.753, 17.414], [-6.161, 2.107, 17.411], [-0.946, 0.462, 17.423], [-13.122, 5.389, 17.421], [-11.38, 3.753, 17.422], [-9.639, 2.107, 17.424], [-4.424, 0.462, 17.412], [-2.686, 5.389, 17.414], [-0.947, 3.753, 17.42], [-13.122, 2.106, 17.427], [-4.424, 3.755, 17.409], [-2.686, 2.107, 17.415], [-7.9, 5.387, 19.208], [-6.162, 3.748, 19.199], [-11.38, 5.386, 19.213], [-9.639, 3.748, 19.206], [-7.9, 2.108, 19.204], [-6.162, 0.467, 19.2], [-0.945, 5.386, 19.212], [-13.121, 3.748, 19.208], [-11.38, 2.108, 19.208], [-9.64, 0.466, 19.206], [-4.424, 5.387, 19.204], [-2.684, 3.747, 19.202], [-0.945, 2.108, 19.207], [-13.121, 0.466, 19.209], [-4.423, 2.108, 19.198], [-2.684, 0.467, 19.203], [-7.903, 3.746, 20.994], [-6.163, 2.106, 20.99], [-11.38, 3.746, 20.994], [-9.641, 2.107, 20.996], [-7.903, 0.466, 20.989], [-6.163, 5.387, 20.992], [-0.942, 3.746, 20.996], [-13.12, 2.107, 20.998], [-11.38, 0.467, 20.993], [-9.641, 5.386, 20.998], [-4.423, 3.746, 20.984], [-2.682, 2.106, 20.992], [-0.942, 0.466, 20.992], [-13.12, 5.386, 20.999], [-4.423, 0.467, 20.985], [-2.682, 5.387, 20.994], [-7.905, 2.101, 22.783], [-6.163, 0.466, 22.779], [-11.38, 2.105, 22.784], [-9.644, 0.466, 22.785], [-7.905, 5.388, 22.783], [-6.164, 3.745, 22.776], [-0.939, 2.101, 22.785], [-13.117, 0.466, 22.786], [-11.38, 5.387, 22.785], [-9.643, 3.745, 22.787], [-4.422, 2.108, 22.77], [-2.68, 0.466, 22.78], [-0.938, 5.388, 22.786], [-13.118, 3.745, 22.788], [-4.422, 5.386, 22.772], [-2.68, 3.745, 22.777]]}, "structure_relaxed_in_r2scan": {"lattice_angstrom": [[0.0, 6.561, 0.0], [-13.917, 0.0, 0.0], [-4.408, -1.975, 38.381]], "species": ["Ni", "Ni", "Ni", "Ni", "Ni", "Ni", "Ni", "Ni", "Ni", "Ni", "Ni", "Ni", "Ni", "Ni", "Ni", "Ni", "Ni", "Ni", "Ni", "Ni", "Ni", "Ni", "Ni", "Ni", "Ni", "Ni", "Ni", "Ni", "Ni", "Ni", "Ni", "Ni", "Te", "Te", "Te", "Te", "Te", "Te", "Cd", "Cd", "Te", "Te", "Te", "Cd", "Cd", "Cd", "Te", "Te", "Te", "Cd", "Cd", "Cd", "Te", "Te", "Te", "Cd", "Cd", "Cd", "Te", "Te", "Te", "Cd", "Cd", "Cd", "Te", "Te", "Te", "Cd", "Cd", "Cd", "Te", "Te", "Te", "Cd", "Cd", "Cd", "Te", "Te", "Te", "Cd", "Cd", "Cd", "Te", "Cd", "Cd", "Cd", "Te", "Te", "Cd", "Cd", "Cd", "Cd", "Te", "Te", "Te", "Te", "Ni", "Ni", "Ni", "Ni", "Ni", "Ni", "Ni", "Ni", "Ni", "Ni", "Ni", "Ni", "Ni", "Ni", "Ni", "Ni", "Ni", "Ni", "Ni", "Ni", "Ni", "Ni", "Ni", "Ni", "Ni", "Ni", "Ni", "Ni", "Ni", "Ni", "Ni", "Ni", "Ni", "Ni", "Ni", "Ni", "Ni", "Ni", "Ni", "Ni", "Ni", "Ni", "Ni", "Ni", "Ni", "Ni", "Ni", "Ni", "Ni", "Ni", "Ni", "Ni", "Ni", "Ni", "Ni", "Ni", "Ni", "Ni", "Ni", "Ni", "Ni", "Ni", "Ni", "Ni", "Ni", "Ni", "Ni", "Ni", "Ni", "Ni", "Ni", "Ni", "Ni", "Ni", "Ni", "Ni", "Ni", "Ni", "Ni", "Ni", "Ni", "Ni", "Ni", "Ni", "Ni", "Ni", "Ni", "Ni", "Ni", "Ni", "Ni", "Ni", "Ni", "Ni", "Ni", "Ni"], "cartesian_positions_angstrom": [[-0.014, 2.446, -13.799], [-1.766, 0.799, -13.816], [-12.179, 0.799, -13.814], [-0.014, 5.715, -13.798], [-6.972, 5.717, -13.78], [-1.766, 4.081, -13.81], [-12.178, 4.081, -13.809], [-5.229, 0.81, -13.799], [-8.715, 0.81, -13.798], [-8.716, 4.072, -13.792], [-6.972, 2.446, -13.768], [-5.228, 4.072, -13.794], [-3.501, 5.719, -13.772], [-3.496, 2.44, -13.764], [-10.443, 5.719, -13.77], [-10.448, 2.44, -13.762], [-0.014, 0.813, -12.064], [-0.014, 4.073, -12.034], [-6.972, 0.827, -12.016], [-6.972, 4.064, -11.99], [-8.718, 5.723, -12.01], [-5.225, 5.723, -12.012], [-1.786, 5.719, -12.009], [-3.496, 0.772, -12.006], [-12.16, 5.719, -12.005], [-10.448, 0.772, -12.003], [-1.764, 2.44, -11.975], [-3.496, 4.102, -12.002], [-12.179, 2.44, -11.973], [-10.448, 4.103, -12.0], [-8.731, 2.441, -11.92], [-5.213, 2.441, -11.92], [-0.018, 5.75, -10.235], [-6.969, 5.747, -10.183], [-0.013, 2.429, -10.16], [-6.971, 2.456, -10.071], [-3.434, 2.412, -10.065], [-10.509, 2.412, -10.063], [-3.567, 5.715, -9.919], [-10.376, 5.715, -9.916], [0.006, 5.012, -6.906], [-9.308, 5.119, -7.129], [-4.605, 5.116, -7.128], [-11.557, 3.632, -6.549], [-6.958, 3.415, -6.986], [-2.35, 3.637, -6.546], [-11.598, 1.64, -4.639], [-6.959, 1.64, -4.639], [-2.32, 1.64, -4.639], [-9.278, 0.0, -4.639], [-4.639, 0.0, -4.639], [0.0, 0.0, -4.639], [-9.278, 4.92, -2.32], [-4.639, 4.92, -2.32], [0.0, 4.92, -2.32], [-6.959, 3.28, -2.32], [-2.32, 3.28, -2.32], [-11.598, 3.28, -2.32], [-6.959, 1.64, 0.0], [-2.32, 1.64, 0.0], [-11.598, 1.64, 0.0], [-4.639, 0.0, 0.0], [0.0, 0.0, 0.0], [-9.278, 0.0, 0.0], [-4.639, 4.92, 2.32], [0.0, 4.92, 2.32], [-9.278, 4.92, 2.32], [-2.32, 3.28, 2.32], [-11.598, 3.28, 2.32], [-6.959, 3.28, 2.32], [-2.32, 1.64, 4.639], [-11.598, 1.64, 4.639], [-6.959, 1.64, 4.639], [0.0, 0.0, 4.639], [-9.278, 0.0, 4.639], [-4.639, 0.0, 4.639], [-0.023, 4.934, 6.974], [-9.294, 4.915, 6.956], [-4.643, 4.936, 6.956], [-11.616, 3.312, 6.939], [-6.978, 3.327, 6.913], [-2.325, 3.308, 6.927], [-11.602, 1.524, 9.125], [-4.65, 6.551, 9.266], [-9.237, 6.446, 9.358], [-0.092, 6.552, 9.308], [-6.952, 1.68, 9.204], [-2.393, 1.803, 9.335], [-4.385, 2.146, 11.802], [-11.393, 2.163, 11.832], [-7.91, 2.171, 11.825], [-0.909, 2.16, 11.832], [-7.961, 5.377, 11.906], [-0.876, 5.367, 11.91], [-4.437, 5.346, 11.921], [-11.368, 5.358, 11.966], [-2.675, 5.388, 13.778], [-6.166, 5.389, 13.791], [-13.117, 5.39, 13.805], [-9.638, 5.388, 13.804], [-4.418, 0.5, 13.817], [-7.897, 0.493, 13.824], [-0.943, 0.493, 13.83], [-11.378, 0.494, 13.847], [-4.42, 3.707, 13.863], [-9.639, 2.105, 13.871], [-7.9, 3.726, 13.863], [-13.118, 2.104, 13.884], [-6.161, 2.105, 13.885], [-0.938, 3.721, 13.877], [-11.378, 3.719, 13.872], [-2.674, 2.105, 13.91], [-4.419, 5.392, 15.597], [-6.16, 0.46, 15.627], [-7.899, 5.391, 15.602], [-0.942, 5.392, 15.606], [-2.682, 0.457, 15.632], [-6.16, 3.75, 15.628], [-11.378, 5.388, 15.611], [-7.901, 2.1, 15.611], [-2.682, 3.753, 15.632], [-0.938, 2.098, 15.624], [-11.378, 2.102, 15.621], [-9.64, 0.465, 15.633], [-13.115, 0.463, 15.638], [-4.422, 2.097, 15.622], [-9.639, 3.744, 15.638], [-13.118, 3.747, 15.641], [-7.9, 0.462, 17.411], [-6.159, 5.386, 17.409], [-11.378, 0.461, 17.423], [-9.638, 5.385, 17.413], [-7.899, 3.75, 17.413], [-6.162, 2.105, 17.416], [-0.941, 0.462, 17.415], [-13.121, 5.385, 17.416], [-11.379, 3.749, 17.418], [-9.638, 2.105, 17.42], [-4.421, 0.463, 17.415], [-2.682, 5.385, 17.413], [-0.942, 3.75, 17.417], [-13.119, 2.105, 17.423], [-4.421, 3.749, 17.412], [-2.68, 2.106, 17.42], [-7.9, 5.385, 19.214], [-6.161, 3.746, 19.205], [-11.38, 5.385, 19.215], [-9.64, 3.746, 19.212], [-7.901, 2.108, 19.212], [-6.163, 0.465, 19.206], [-0.942, 5.385, 19.217], [-13.118, 3.746, 19.213], [-11.379, 2.107, 19.214], [-9.64, 0.465, 19.211], [-4.421, 5.386, 19.21], [-2.681, 3.745, 19.208], [-0.941, 2.108, 19.215], [-13.119, 0.465, 19.212], [-4.422, 2.106, 19.21], [-2.68, 0.466, 19.208], [-7.901, 3.746, 21.008], [-6.162, 2.105, 21.004], [-11.38, 3.747, 21.003], [-9.64, 2.106, 21.009], [-7.903, 0.465, 20.998], [-6.162, 5.387, 21.007], [-0.942, 3.746, 21.01], [-13.12, 2.106, 21.011], [-11.38, 0.466, 21.005], [-9.641, 5.386, 21.014], [-4.421, 3.747, 20.995], [-2.681, 2.105, 21.006], [-0.94, 0.465, 21.001], [-13.119, 5.386, 21.015], [-4.421, 0.465, 20.998], [-2.68, 5.387, 21.009], [-7.904, 2.101, 22.8], [-6.164, 0.467, 22.802], [-11.38, 2.107, 22.807], [-9.644, 0.469, 22.806], [-7.906, 5.389, 22.802], [-6.161, 3.744, 22.794], [-0.939, 2.101, 22.802], [-13.116, 0.468, 22.807], [-11.38, 5.387, 22.807], [-9.644, 3.744, 22.805], [-4.421, 2.107, 22.79], [-2.679, 0.467, 22.804], [-0.937, 5.389, 22.804], [-13.116, 3.744, 22.806], [-4.422, 5.386, 22.794], [-2.682, 3.745, 22.796]]}}, {"contact_face": "(111)", "contact_strains_percent": [3.0, -0.5], "area_angstrom2": 91.3, "formula": "Cd36Ni118Te39", "electron_barrier_eV": 0.16, "hole_barrier_eV": 1.08, "interface_energy_J_per_m2": 1.33, "rough_electron_barriers_at_the_semiconductors_upper_and_lower_faces_from_the_field_in_its_middle_eV": [-0.15, 0.48], "k_mesh": [4, 2, 1], "largest_force_eV_per_angstrom": 0.066, "relaxation_settled": true, "thickest_mixed_layer_angstrom": 0.0, "contact_atoms": 118, "contact_atoms_over_3.6_angstrom_from_the_semiconductors": 82, "structure_from_the_learned_potential": {"lattice_angstrom": [[0.0, 6.561, 0.0], [-13.917, 0.0, 0.0], [-0.161, 2.34, 42.012]], "species": ["Ni", "Ni", "Ni", "Ni", "Ni", "Ni", "Ni", "Ni", "Ni", "Ni", "Ni", "Ni", "Ni", "Ni", "Ni", "Ni", "Ni", "Ni", "Ni", "Ni", "Ni", "Ni", "Ni", "Ni", "Ni", "Ni", "Ni", "Ni", "Ni", "Ni", "Ni", "Ni", "Ni", "Te", "Te", "Te", "Te", "Cd", "Cd", "Cd", "Cd", "Te", "Te", "Te", "Cd", "Cd", "Te", "Te", "Te", "Cd", "Cd", "Cd", "Te", "Te", "Te", "Cd", "Cd", "Cd", "Te", "Te", "Te", "Cd", "Cd", "Cd", "Te", "Te", "Te", "Cd", "Cd", "Cd", "Te", "Te", "Te", "Cd", "Cd", "Cd", "Te", "Te", "Te", "Cd", "Cd", "Cd", "Te", "Te", "Te", "Cd", "Cd", "Cd", "Te", "Te", "Te", "Cd", "Cd", "Cd", "Cd", "Cd", "Te", "Te", "Te", "Cd", "Cd", "Cd", "Te", "Cd", "Te", "Te", "Te", "Te", "Ni", "Ni", "Ni", "Ni", "Ni", "Ni", "Ni", "Ni", "Ni", "Ni", "Ni", "Ni", "Ni", "Ni", "Ni", "Ni", "Ni", "Ni", "Ni", "Ni", "Ni", "Ni", "Ni", "Ni", "Ni", "Ni", "Ni", "Ni", "Ni", "Ni", "Ni", "Ni", "Ni", "Ni", "Ni", "Ni", "Ni", "Ni", "Ni", "Ni", "Ni", "Ni", "Ni", "Ni", "Ni", "Ni", "Ni", "Ni", "Ni", "Ni", "Ni", "Ni", "Ni", "Ni", "Ni", "Ni", "Ni", "Ni", "Ni", "Ni", "Ni", "Ni", "Ni", "Ni", "Ni", "Ni", "Ni", "Ni", "Ni", "Ni", "Ni", "Ni", "Ni", "Ni", "Ni", "Ni", "Ni", "Ni", "Ni", "Ni", "Ni", "Ni", "Ni", "Ni", "Ni"], "cartesian_positions_angstrom": [[-3.623, 0.515, -18.127], [-9.338, 3.592, -18.081], [-11.774, 4.02, -18.076], [-1.955, 2.452, -18.082], [-10.151, 5.946, -18.073], [-4.452, 2.829, -18.08], [-6.9, 3.223, -18.076], [-1.152, 0.138, -18.062], [-0.338, 4.346, -18.059], [-6.094, 0.909, -18.067], [-5.254, 5.116, -18.062], [-12.593, 6.332, -18.045], [-13.416, 2.058, -18.044], [-10.981, 1.692, -18.043], [-7.677, 5.57, -18.047], [-2.804, 4.743, -18.029], [-8.521, 1.283, -18.023], [-9.035, 4.993, -16.199], [-4.978, -0.012, -16.184], [-3.33, 1.881, -16.176], [0.015, 5.739, -16.15], [-13.056, 3.492, -16.126], [-5.74, 2.312, -16.095], [-10.641, 3.146, -16.081], [-6.624, 4.596, -16.096], [-11.448, 5.407, -16.08], [-8.25, 2.725, -16.076], [-9.866, 0.774, -16.06], [-0.78, 1.546, -16.046], [-1.638, 3.786, -15.995], [-12.319, 1.144, -15.989], [-4.203, 4.221, -15.977], [-7.408, 0.334, -15.888], [-2.455, 6.158, -15.832], [-3.19, 2.969, -14.04], [-7.045, 2.082, -14.024], [-11.058, 2.01, -13.938], [-9.173, 6.03, -13.918], [-5.735, 5.68, -13.906], [-12.814, 6.1, -13.884], [-0.237, 3.046, -13.851], [-13.88, 4.872, -11.62], [-4.552, 4.995, -11.506], [-9.196, 4.978, -11.369], [-11.52, 3.422, -11.269], [-6.814, 3.464, -11.21], [-2.329, 1.854, -9.59], [-11.683, 1.562, -9.212], [-6.925, 1.63, -9.144], [-4.49, 0.119, -9.227], [-0.26, 0.069, -9.173], [-9.28, 0.121, -9.075], [-0.058, 4.898, -6.957], [-9.293, 4.882, -6.912], [-4.568, 4.941, -6.963], [-11.65, 3.294, -6.938], [-6.892, 3.361, -6.888], [-2.334, 3.128, -7.081], [-11.598, 1.64, -4.639], [-6.959, 1.64, -4.639], [-2.32, 1.64, -4.639], [-9.278, 0.0, -4.639], [-4.639, 0.0, -4.639], [0.0, 0.0, -4.639], [-9.278, 4.92, -2.32], [-4.639, 4.92, -2.32], [0.0, 4.92, -2.32], [-6.959, 3.28, -2.32], [-2.32, 3.28, -2.32], [-11.598, 3.28, -2.32], [-6.959, 1.64, 0.0], [-2.32, 1.64, 0.0], [-11.598, 1.64, 0.0], [-4.639, 0.0, 0.0], [0.0, 0.0, 0.0], [-9.278, 0.0, 0.0], [-4.639, 4.92, 2.32], [0.0, 4.92, 2.32], [-9.278, 4.92, 2.32], [-2.32, 3.28, 2.32], [-11.598, 3.28, 2.32], [-6.959, 3.28, 2.32], [-2.32, 1.64, 4.639], [-11.598, 1.64, 4.639], [-6.959, 1.64, 4.639], [0.0, 0.0, 4.639], [-9.278, 0.0, 4.639], [-4.639, 0.0, 4.639], [-0.014, 4.84, 6.921], [-9.28, 5.013, 7.05], [-4.6, 4.904, 6.976], [-11.57, 3.327, 6.889], [-6.967, 3.396, 6.826], [-2.316, 3.223, 6.966], [-9.236, 0.331, 9.181], [-4.711, 0.032, 9.205], [-2.252, 1.419, 9.211], [-11.721, 1.683, 9.226], [-6.854, 1.89, 9.223], [-13.816, 6.324, 9.273], [-6.198, 2.927, 11.866], [-12.746, 2.012, 11.903], [-12.741, 5.099, 11.946], [-1.917, 1.592, 11.968], [-9.446, 5.908, 12.016], [-5.702, 6.077, 12.021], [-2.37, 4.823, 12.058], [-9.281, 2.629, 12.142], [-11.084, 5.539, 13.918], [-6.932, 0.485, 13.998], [-9.41, 0.893, 13.977], [-2.035, 6.335, 14.005], [-12.738, 3.591, 14.028], [-6.12, 4.657, 14.014], [-1.236, 3.939, 14.059], [-3.716, 4.317, 14.061], [-4.437, 0.132, 14.045], [-0.396, 1.669, 14.068], [-7.735, 2.785, 14.054], [-13.549, 5.96, 14.071], [-8.551, 5.074, 14.115], [-5.274, 2.374, 14.151], [-11.88, 1.274, 14.174], [-10.341, 3.233, 14.182], [-2.896, 2.065, 14.21], [-12.358, 5.001, 16.009], [-8.274, 6.532, 16.021], [-5.829, 6.119, 16.02], [-10.723, 0.347, 16.031], [-0.11, 3.061, 16.043], [-3.362, 5.752, 16.038], [-0.915, 5.368, 16.042], [-1.73, 1.107, 16.053], [-6.664, 1.868, 16.039], [-7.454, 4.194, 16.039], [-9.117, 2.274, 16.047], [-5.004, 3.811, 16.05], [-9.927, 4.618, 16.064], [-13.214, 0.737, 16.073], [-2.552, 3.454, 16.093], [-11.603, 2.679, 16.092], [-4.203, 1.474, 16.099], [-12.905, 2.136, 18.054], [-12.064, 6.385, 18.02], [-11.253, 4.075, 18.026], [-1.426, 2.52, 18.037], [-0.61, 0.204, 18.031], [-13.697, 4.456, 18.013], [-3.884, 2.9, 18.041], [-3.061, 0.582, 18.038], [-2.24, 4.84, 18.035], [-6.341, 3.276, 18.022], [-5.531, 0.957, 18.029], [-4.703, 5.213, 18.007], [-8.796, 3.681, 18.024], [-7.983, 1.362, 18.012], [-7.159, 5.601, 18.01], [-10.44, 1.754, 18.026], [-9.607, 6.007, 18.022], [-0.306, 1.603, 20.017], [-13.389, 5.854, 19.998], [-12.575, 3.543, 20.007], [-2.755, 1.981, 20.01], [-1.932, 6.232, 20.009], [-1.106, 3.921, 20.0], [-5.211, 2.362, 19.997], [-4.394, 0.043, 19.997], [-3.573, 4.302, 19.996], [-7.669, 2.761, 19.996], [-6.853, 0.443, 19.991], [-6.034, 4.684, 19.986], [-10.124, 3.152, 20.002], [-9.302, 0.841, 19.997], [-8.486, 5.08, 19.998], [-11.76, 1.225, 20.004], [-10.936, 5.47, 20.0], [-1.63, 1.064, 21.995], [-0.794, 5.316, 21.971], [0.019, 3.005, 21.986], [-4.086, 1.434, 21.969], [-3.26, 5.695, 21.978], [-2.437, 3.385, 21.961], [-6.536, 1.843, 21.97], [-5.727, 6.084, 21.964], [-4.91, 3.768, 21.955], [-8.984, 2.239, 21.979], [-8.174, 6.487, 21.969], [-7.366, 4.161, 21.974], [-11.446, 2.628, 21.981], [-10.624, 0.313, 21.965], [-9.81, 4.546, 21.98], [-13.085, 0.696, 21.98], [-12.261, 4.942, 21.983]]}, "structure_relaxed_in_r2scan": {"lattice_angstrom": [[0.0, 6.561, 0.0], [-13.917, 0.0, 0.0], [-0.21, 2.402, 42.144]], "species": ["Ni", "Ni", "Ni", "Ni", "Ni", "Ni", "Ni", "Ni", "Ni", "Ni", "Ni", "Ni", "Ni", "Ni", "Ni", "Ni", "Ni", "Ni", "Ni", "Ni", "Ni", "Ni", "Ni", "Ni", "Ni", "Ni", "Ni", "Ni", "Ni", "Ni", "Ni", "Ni", "Ni", "Te", "Te", "Te", "Te", "Cd", "Cd", "Cd", "Cd", "Te", "Te", "Te", "Cd", "Cd", "Te", "Te", "Te", "Cd", "Cd", "Cd", "Te", "Te", "Te", "Cd", "Cd", "Cd", "Te", "Te", "Te", "Cd", "Cd", "Cd", "Te", "Te", "Te", "Cd", "Cd", "Cd", "Te", "Te", "Te", "Cd", "Cd", "Cd", "Te", "Te", "Te", "Cd", "Cd", "Cd", "Te", "Te", "Te", "Cd", "Cd", "Cd", "Te", "Te", "Te", "Cd", "Cd", "Cd", "Cd", "Cd", "Te", "Te", "Te", "Cd", "Cd", "Cd", "Te", "Cd", "Te", "Te", "Te", "Te", "Ni", "Ni", "Ni", "Ni", "Ni", "Ni", "Ni", "Ni", "Ni", "Ni", "Ni", "Ni", "Ni", "Ni", "Ni", "Ni", "Ni", "Ni", "Ni", "Ni", "Ni", "Ni", "Ni", "Ni", "Ni", "Ni", "Ni", "Ni", "Ni", "Ni", "Ni", "Ni", "Ni", "Ni", "Ni", "Ni", "Ni", "Ni", "Ni", "Ni", "Ni", "Ni", "Ni", "Ni", "Ni", "Ni", "Ni", "Ni", "Ni", "Ni", "Ni", "Ni", "Ni", "Ni", "Ni", "Ni", "Ni", "Ni", "Ni", "Ni", "Ni", "Ni", "Ni", "Ni", "Ni", "Ni", "Ni", "Ni", "Ni", "Ni", "Ni", "Ni", "Ni", "Ni", "Ni", "Ni", "Ni", "Ni", "Ni", "Ni", "Ni", "Ni", "Ni", "Ni", "Ni"], "cartesian_positions_angstrom": [[-3.63, 0.471, -18.17], [-9.341, 3.569, -18.122], [-11.776, 3.982, -18.132], [-1.962, 2.405, -18.14], [-10.153, 5.906, -18.124], [-4.456, 2.793, -18.134], [-6.894, 3.184, -18.117], [-1.144, 0.107, -18.117], [-0.342, 4.322, -18.116], [-6.087, 0.872, -18.132], [-5.269, 5.08, -18.118], [-12.586, 6.302, -18.11], [-13.419, 2.039, -18.106], [-10.975, 1.659, -18.105], [-7.691, 5.53, -18.098], [-2.805, 4.707, -18.093], [-8.521, 1.264, -18.086], [-9.046, 4.965, -16.22], [-4.991, -0.076, -16.231], [-3.352, 1.859, -16.226], [0.032, 5.732, -16.191], [-13.077, 3.484, -16.179], [-5.782, 2.255, -16.121], [-10.652, 3.088, -16.118], [-6.619, 4.569, -16.136], [-11.456, 5.377, -16.131], [-8.244, 2.696, -16.109], [-9.887, 0.738, -16.11], [-0.78, 1.549, -16.119], [-1.662, 3.756, -16.067], [-12.318, 1.138, -16.044], [-4.216, 4.151, -16.039], [-7.417, 0.306, -15.981], [-2.456, 6.148, -15.802], [-3.17, 2.902, -14.057], [-7.085, 1.993, -13.973], [-11.084, 1.971, -13.895], [-9.147, 6.024, -13.928], [-5.696, 5.672, -13.92], [-12.822, 6.107, -13.914], [-0.249, 3.074, -13.882], [-13.86, 4.922, -11.624], [-4.516, 5.028, -11.506], [-9.151, 4.952, -11.379], [-11.513, 3.448, -11.268], [-6.751, 3.427, -11.273], [-2.324, 1.852, -9.537], [-11.666, 1.573, -9.207], [-6.93, 1.646, -9.14], [-4.516, 0.131, -9.228], [-0.233, 0.078, -9.174], [-9.272, 0.11, -9.115], [-0.046, 4.907, -6.948], [-9.289, 4.899, -6.913], [-4.57, 4.953, -6.952], [-11.638, 3.301, -6.951], [-6.895, 3.372, -6.9], [-2.332, 3.152, -7.067], [-11.598, 1.64, -4.639], [-6.959, 1.64, -4.639], [-2.32, 1.64, -4.639], [-9.278, 0.0, -4.639], [-4.639, 0.0, -4.639], [0.0, 0.0, -4.639], [-9.278, 4.92, -2.32], [-4.639, 4.92, -2.32], [0.0, 4.92, -2.32], [-6.959, 3.28, -2.32], [-2.32, 3.28, -2.32], [-11.598, 3.28, -2.32], [-6.959, 1.64, 0.0], [-2.32, 1.64, 0.0], [-11.598, 1.64, 0.0], [-4.639, 0.0, 0.0], [0.0, 0.0, 0.0], [-9.278, 0.0, 0.0], [-4.639, 4.92, 2.32], [0.0, 4.92, 2.32], [-9.278, 4.92, 2.32], [-2.32, 3.28, 2.32], [-11.598, 3.28, 2.32], [-6.959, 3.28, 2.32], [-2.32, 1.64, 4.639], [-11.598, 1.64, 4.639], [-6.959, 1.64, 4.639], [0.0, 0.0, 4.639], [-9.278, 0.0, 4.639], [-4.639, 0.0, 4.639], [-0.005, 4.839, 6.906], [-9.278, 5.033, 7.045], [-4.59, 4.912, 6.955], [-11.56, 3.324, 6.912], [-6.97, 3.418, 6.821], [-2.313, 3.226, 6.978], [-9.176, 0.392, 9.183], [-4.66, 0.015, 9.222], [-2.22, 1.421, 9.19], [-11.702, 1.682, 9.222], [-6.768, 1.911, 9.196], [-13.796, 6.322, 9.275], [-6.154, 2.956, 11.855], [-12.793, 2.011, 11.882], [-12.77, 5.053, 11.863], [-1.888, 1.561, 11.944], [-9.511, 5.881, 11.954], [-5.765, 6.005, 11.911], [-2.302, 4.841, 11.968], [-9.206, 2.595, 12.107], [-11.096, 5.483, 13.914], [-6.922, 0.458, 14.03], [-9.418, 0.857, 13.934], [-2.04, 6.296, 14.023], [-12.731, 3.554, 14.067], [-6.119, 4.658, 14.048], [-1.25, 3.921, 14.068], [-3.694, 4.291, 14.042], [-4.487, 0.089, 14.03], [-0.406, 1.633, 14.076], [-7.733, 2.766, 14.076], [-13.517, 5.905, 14.081], [-8.571, 5.066, 14.106], [-5.277, 2.36, 14.166], [-11.891, 1.243, 14.172], [-10.312, 3.162, 14.169], [-2.902, 2.011, 14.193], [-12.358, 4.971, 16.03], [-8.288, 6.506, 16.034], [-5.829, 6.104, 16.043], [-10.734, 0.318, 16.036], [-0.119, 3.03, 16.063], [-3.374, 5.72, 16.043], [-0.919, 5.347, 16.055], [-1.743, 1.085, 16.059], [-6.66, 1.855, 16.063], [-7.463, 4.181, 16.051], [-9.115, 2.234, 16.058], [-5.006, 3.789, 16.063], [-9.937, 4.586, 16.067], [-13.221, 0.711, 16.084], [-2.56, 3.424, 16.093], [-11.602, 2.639, 16.096], [-4.202, 1.452, 16.096], [-12.918, 2.124, 18.08], [-12.078, 6.368, 18.044], [-11.261, 4.058, 18.045], [-1.439, 2.511, 18.059], [-0.627, 0.189, 18.054], [-13.71, 4.446, 18.034], [-3.896, 2.892, 18.063], [-3.075, 0.566, 18.052], [-2.255, 4.828, 18.059], [-6.356, 3.272, 18.046], [-5.542, 0.95, 18.054], [-4.712, 5.204, 18.034], [-8.806, 3.669, 18.038], [-7.994, 1.343, 18.038], [-7.172, 5.59, 18.036], [-10.451, 1.734, 18.047], [-9.621, 5.989, 18.045], [-0.335, 1.601, 20.051], [-13.414, 5.856, 20.042], [-12.601, 3.545, 20.042], [-2.781, 1.986, 20.045], [-1.958, 6.237, 20.05], [-1.134, 3.926, 20.037], [-5.233, 2.365, 20.038], [-4.42, 0.049, 20.039], [-3.598, 4.303, 20.046], [-7.694, 2.759, 20.028], [-6.876, 0.443, 20.039], [-6.056, 4.687, 20.026], [-10.149, 3.15, 20.035], [-9.324, 0.837, 20.041], [-8.511, 5.077, 20.039], [-11.783, 1.226, 20.043], [-10.957, 5.471, 20.044], [-1.665, 1.086, 22.052], [-0.84, 5.333, 22.03], [-0.017, 3.024, 22.038], [-4.121, 1.451, 22.025], [-3.302, 5.711, 22.032], [-2.476, 3.398, 22.028], [-6.576, 1.858, 22.027], [-5.764, 6.094, 22.029], [-4.948, 3.782, 22.021], [-9.021, 2.256, 22.036], [-8.211, 6.498, 22.035], [-7.403, 4.174, 22.031], [-11.478, 2.646, 22.038], [-10.663, 0.329, 22.028], [-9.847, 4.561, 22.039], [-13.124, 0.716, 22.038], [-12.3, 4.955, 22.043]]}}], "notes_on_the_results": {"notes": ["in cell 3 the two interfaces together are rich in the semiconductor's anions, as the search could choose among a face's endings and add atoms; a real contact with fewer to draw on could have another barrier", "at electron barriers under 0.12 eV the Fermi level is inside r²SCAN's own conduction band, whose electrons may hold the barrier up", "the search could add or remove atoms at the chemical potentials given, as if from a reservoir, and the interface energy includes what that gained; had the two crystals been their only source, with pure elements left over, the same cells would give 1.49 J/m², or less if those elements reacted in turn", "the calculated gap is 0.2 to 0.4 eV narrower than the measured one", "the learned potential has no spin; in r²SCAN the moments were started parallel, and some may have turned over; no other start was tried, though another order may lie lower, and the real crystal may be antiferromagnetic or nonmagnetic"]}, "run_times": ["structure search with the learned potential PET-MAD, 6 runs (122 to 193 atoms): 632 to 972 s each on 16 vCPUs (AMD EPYC).", "r²SCAN relaxation in our DFT code, 4 runs (176 to 193 atoms): 465 to 1,315 s each on 60 vCPUs (AMD EPYC, Intel Xeon).", "r²SCAN single point in our DFT code (176 atoms): 20,100 s on 60 vCPUs (AMD EPYC).", "r²SCAN single point in our DFT code, 3 runs (185 to 193 atoms): 566 to 784 s each on 60 vCPUs (AMD EPYC, Intel Xeon).", "r²SCAN relaxation of the bulk contact, strained and unstrained, in our DFT code, 4 runs (1 atoms): 16 to 174 s each on 4 vCPUs (AMD EPYC, Intel Xeon)."]}